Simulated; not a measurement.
{"formula": "KNa(OH)2", "space_group": "I4/mcm", "property": "relaxed structure and formation energy", "method": {"name": "r²SCAN", "program": "dft", "known_error": "On oxides and halides in our tests, it missed measured formation enthalpies by 0.07 eV per atom and volumes by 1% on average. Its competing phases and elements may have used any of our builds. Put on one zero, their energies agreed within 0.13 meV per atom in nine of ten, but about one magnetic run in fifty ended in another state."}, "notes": ["A learned potential took the relaxation's first steps, and DFT finished it. No distortion of lower symmetry was looked for, except any that an order of spins or orbitals brings, so the crystal may be unstable against one.", "The hull is built from a list of measured and predicted phases of these elements, in the same method. Most of those were relaxed by a learned potential and then loosely by DFT, which in a few left the potential's cell as it was.", "The formation energy leaves out zero-point energy, which matters with so much hydrogen.", "The formation energy is relative to bcc K, bcc Na, O₂ molecules and H₂ molecules.", "Our list of phases has no other structure of this formula, so none was compared.", "The gap in r²SCAN is typically 20 to 30% too narrow, by our tests."], "structure": {"cell": {"a": 6.558, "c": 6.59}, "sites": [["K", "4a", 0, 0, 0.25], ["Na", "4b", 0, 0.5, 0.25], ["O", "8h", 0.168, 0.668, 0], ["H", "8h", 0.2717, 0.7717, 0]], "relaxed_in": "r²SCAN", "before_relaxation": {"source": "a calculated one, made by putting other elements into a structure from the Materials Project or the Crystallography Open Database and relaxing it with the learned potential PET-OMat", "space_group": "I4/mcm", "cell": {"a": 6.678, "c": 6.706}, "sites": [["K", "4a", 0, 0, 0.25], ["Na", "4b", 0, 0.5, 0.25], ["O", "8h", 0.1672, 0.6672, 0], ["H", "8h", 0.2702, 0.7702, 0]]}}, "values": {"formation_energy_eV_per_atom": -1.425, "energy_above_hull_meV_per_atom": 15, "cohesive_energy_eV_per_atom": 3.47, "band_gap_eV": 4.36, "gap_is_direct": false, "least_direct_gap_eV": 4.43, "density_g_per_cm3": 2.25, "volume_Å3_per_atom": 11.81, "magnetic_order": "none", "dimensions_of_bonding": 3, "is_polar": false, "nearest_neighbours_Å": {"O–H": 0.96, "Na–O": 2.27, "K–O": 2.94}, "neighbours": {"K": "8 O at 2.94 Å [KO₈ square antiprism]", "Na": "4 O at 2.27 Å [NaO₄, with angles of 87 and 122°]", "O": "1 H at 0.96 Å, 2 Na at 2.27 Å (Na–O–Na 93°) and 4 K at 2.94 Å", "H": "1 O at 0.96 Å, facing 2 O at 2.63 Å (O–H···O 144°)"}, "shortest_distances_of_other_pairs_Å": {"K–Na": 3.28, "K–K": 3.3, "Na–Na": 3.3}, "lowest_mixture_of_other_formulas": [{"formula": "KOH", "space_group": "P2_1/c", "share_of_atoms": 0.5, "formation_energy_eV_per_atom": -1.441, "structure_is_from": "the Materials Project"}, {"formula": "NaOH", "space_group": "Pbcm", "share_of_atoms": 0.5, "formation_energy_eV_per_atom": -1.439, "structure_is_from": "the Materials Project"}], "energy_above_that_mixture_meV_per_atom": 15}, "notes_on_the_results": {"notes": ["Through its 4 O, Na shares edges with 2 Na. That count leaves out K.", "No moments survive from a start with parallel spins.", "The band gap is indirect, from the zone-boundary point k = (0, 0, 1) to Γ. The least direct gap lies at Γ. Here k is in the reciprocal axes of the conventional cell."]}, "run_times": {"relaxation_and_ground_state": ["The learned potential PET-MAD, first guess at the structure, which DFT may not use (12 atoms): 14 s on 4 vCPUs (Intel Xeon).", "r²SCAN single point, 2 runs (12 atoms): 5 s (256 k-points) and 7 s (4×4×4 k-mesh, spin-polarised) on 4 vCPUs.", "r²SCAN relaxation (12 atoms, 4×4×4 k-mesh, 5 steps): 8 s on 4 vCPUs (Intel Xeon 6975P-C).", "r²SCAN single point with band energies, 2 runs (12 atoms, 4×4×4 k-mesh): 5 s (bands at 59 k-points) and 5 s (bands at 6 k-points) on 4 vCPUs (Intel Xeon 6975P-C).", "Together these used 2.9 vCPU-minutes."]}}